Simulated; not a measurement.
{"formula": "SrMg2O3", "space_group": "Immm", "property": "shifts of the vibrations at Γ with pressure", "method": {"name": "harmonic modes at Γ, from force constants by perturbation theory in r²SCAN, in cells with 2% less and more volume, with the shape and atoms relaxed", "program": "The DFT code, with our own scripts for the modes and their slopes", "known_error": "In our tests on 14 insulators without moments, half of 62 measured slopes, all under 10 cm⁻¹ per GPa, were met within 0.4, and nine in ten within 1.1."}, "notes": ["A Grüneisen parameter is −d ln ν/d ln V, and a slope is that times the frequency over the bulk modulus, both at zero pressure and 0 K.", "In our tests, two codes' Grüneisen parameters differed by up to 0.15 for lines above 170 cm⁻¹, and mostly by up to 0.4 for those from 90 to 150, and none under 90 was compared. For a line near 90 cm⁻¹ that pressure softens fast, they were −5.9 and −4.4.", "Polar modes are taken at their transverse frequencies.", "The remaining notes are on the crystal's structure and ground state.", "The gap in r²SCAN is typically 20 to 30% too narrow, by our tests."], "values": {"highest_mode_slope_cm-1_per_GPa": 7.7, "highest_mode_gruneisen_parameter": 1.66, "least_gruneisen_parameter_of_modes_from_50_cm-1": 0.37, "modes": [{"frequency_cm-1": 113, "symmetry": "B3u", "allowed_in": "infrared", "gruneisen_parameter": 4.2, "slope_cm-1_per_GPa": 3.9, "kinetic_energy_and_motion": "Sr 52%, Mg 25%, O 24%"}, {"frequency_cm-1": 154, "symmetry": "B3u", "allowed_in": "infrared", "gruneisen_parameter": 0.7, "slope_cm-1_per_GPa": 0.9, "kinetic_energy_and_motion": "O 96%"}, {"frequency_cm-1": 159, "symmetry": "B2u", "allowed_in": "infrared", "gruneisen_parameter": 2.6, "slope_cm-1_per_GPa": 3.4, "kinetic_energy_and_motion": "Sr 52%, O 29%, Mg 19%"}, {"frequency_cm-1": 183, "symmetry": "B1u", "allowed_in": "infrared", "gruneisen_parameter": 2.84, "slope_cm-1_per_GPa": 4.3, "kinetic_energy_and_motion": "Sr 50%, O 36%"}, {"frequency_cm-1": 319, "symmetry": "B2u", "allowed_in": "infrared", "gruneisen_parameter": 1.15, "slope_cm-1_per_GPa": 3.0, "kinetic_energy_and_motion": "O 76%, Mg 24%"}, {"frequency_cm-1": 325, "symmetry": "B2g", "allowed_in": "Raman", "gruneisen_parameter": 0.37, "slope_cm-1_per_GPa": 1.0, "kinetic_energy_and_motion": "Mg 84%, O 16%"}, {"frequency_cm-1": 376, "symmetry": "B3g", "allowed_in": "Raman", "gruneisen_parameter": 0.98, "slope_cm-1_per_GPa": 3.0, "kinetic_energy_and_motion": "Mg 96%"}, {"frequency_cm-1": 395, "symmetry": "Ag", "allowed_in": "Raman", "gruneisen_parameter": 1.56, "slope_cm-1_per_GPa": 5.0, "kinetic_energy_and_motion": "O 100%"}, {"frequency_cm-1": 427, "symmetry": "Ag", "allowed_in": "Raman", "gruneisen_parameter": 1.27, "slope_cm-1_per_GPa": 4.4, "kinetic_energy_and_motion": "Mg 100%"}, {"frequency_cm-1": 439, "symmetry": "B2u", "allowed_in": "infrared", "gruneisen_parameter": 1.92, "slope_cm-1_per_GPa": 6.9, "kinetic_energy_and_motion": "O 69%, Mg 31%; stretches Mg–O"}, {"frequency_cm-1": 444, "symmetry": "B3u", "allowed_in": "infrared", "gruneisen_parameter": 1.56, "slope_cm-1_per_GPa": 5.7, "kinetic_energy_and_motion": "O 55%, Mg 45%; stretches Mg–O"}, {"frequency_cm-1": 475, "symmetry": "B1u", "allowed_in": "infrared", "gruneisen_parameter": 1.06, "slope_cm-1_per_GPa": 4.1, "kinetic_energy_and_motion": "Mg 50%, O 48%"}, {"frequency_cm-1": 485, "symmetry": "B2g", "allowed_in": "Raman", "gruneisen_parameter": 1.5, "slope_cm-1_per_GPa": 6.0, "kinetic_energy_and_motion": "O 84%, Mg 16%; stretches Mg–O"}, {"frequency_cm-1": 557, "symmetry": "B3g", "allowed_in": "Raman", "gruneisen_parameter": 1.27, "slope_cm-1_per_GPa": 5.8, "kinetic_energy_and_motion": "O 96%; stretches Mg–O"}, {"frequency_cm-1": 564, "symmetry": "B1u", "allowed_in": "infrared", "gruneisen_parameter": 1.66, "slope_cm-1_per_GPa": 7.7, "kinetic_energy_and_motion": "O 90%; stretches Mg–O"}], "bulk_modulus_GPa": 122, "percent_change_of_axes_for_1_percent_of_volume": {"a": 0.43, "b": 0.27, "c": 0.31}}, "structure": {"cell": {"a": 3.354, "b": 4.139, "c": 10.55}, "sites": [["Sr", "2a", 0, 0, 0], ["Mg", "4i", 0, 0, 0.3104], ["O", "2c", 0.5, 0.5, 0], ["O", "4j", 0.5, 0, 0.2014]], "relaxed_in": "r²SCAN", "starting_structure": "a calculated one from the Open Quantum Materials Database"}, "ground_state": {"method": "r²SCAN", "program": "dft", "energy_above_hull_meV_per_atom": 70, "magnetic_order": "none"}, "notes_on_the_results": {"notes": ["A separate calculation of its harmonic spectrum, by frozen waves, found no imaginary mode at its own wavevectors.", "The remaining notes are on the crystal's structure and ground state.", "The crystal's relaxation began in space group Pmmn with 12 atoms in the primitive cell, and ended within 0.03 Å of the higher symmetry of space group Immm."]}, "run_times": {"this_property": ["r²SCAN relaxation in a fixed cell, 6 runs (6 atoms, 540 k-points): from 8 s (1 step) to 15 s (4 steps) on 4 vCPUs (AMD EPYC), summing to 65 s.", "r²SCAN DFPT Γ-point phonons with their ground state, 3 runs (6 atoms, 144 k-points): 24 to 25 s each on 4 vCPUs (Intel Xeon), summing to 73 s.", "Together these used 9.2 vCPU-minutes."]}}